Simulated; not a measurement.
{"formula": "C10H16N2O7", "space_group": "P1", "property": "point defect", "of": {"defect": "N vacancy", "site": ["N", "1a", 0.0517, 0.5199, 0.7955]}, "method": {"name": "r²SCAN+rVV10 supercell at one k-point, searched from several starting structures in PBEsol, corrected for its size, and set against HSE06's band edges", "program": "VASP 6.6.1, with our DFT code for the band edges and the permittivity, and pydefect 0.10.1 for the correction", "known_error": "Seven anion vacancies' levels were 0.6 eV from measured ones on average; formation energies were 0.5 eV off for Schottky and Frenkel pairs, nearly all in halides, and a like calculation of neutral oxygen vacancies was 0.8 eV off."}, "notes": ["The remaining notes are on the crystal's structure and ground state.", "The gap in r²SCAN+rVV10 is typically 20 to 30% too narrow, by our tests."], "caution": "Some of these results are doubtful; see the notes after them.", "structure": {"cell": {"a": 7.121, "b": 9.781, "c": 10.53, "alpha": 117.76, "beta": 105.8, "gamma": 91.56}, "sites": [["C", "1a", 0, 0, 0], ["C", "1a", 0.0159, 0.8305, 0.9288], ["C", "1a", 0.0581, 0.7562, 0.0138], ["C", "1a", 0.0772, 0.5965, 0.9465], ["C", "1a", 0.0929, 0.0966, 0.6962], ["C", "1a", 0.1094, 0.0901, 0.5514], ["C", "1a", 0.2425, 0.3869, 0.3427], ["C", "1a", 0.3213, 0.0815, 0.5442], ["C", "1a", 0.4543, 0.375, 0.3407], ["C", "1a", 0.5173, 0.7413, 0.8248], ["C", "1a", 0.5323, 0.5092, 0.3223], ["C", "1a", 0.5361, 0.8186, 0.9799], ["C", "1a", 0.5779, 0.5099, 0.838], ["C", "1a", 0.5749, 0.741, 0.0622], ["C", "1a", 0.5966, 0.5819, 0.9882], ["C", "1a", 0.5931, 0.8211, 0.2261], ["C", "1a", 0.7423, 0.502, 0.3132], ["C", "1a", 0.879, 0.0999, 0.6952], ["C", "1a", 0.9891, 0.7441, 0.7718], ["C", "1a", 1.0081, 0.5901, 0.7091], ["H", "1a", 0.0155, -0.019, 0.4539], ["H", "1a", 0.0652, 0.404, 0.7414], ["H", "1a", 0.0209, 0.0503, 0.1205], ["H", "1a", 0.0459, 0.6808, 0.3565], ["H", "1a", 0.0776, 0.8169, 0.134], ["H", "1a", 0.1199, 0.4035, 0.9687], ["H", "1a", 0.127, 0.5789, 0.136], ["H", "1a", 0.1332, 0.2622, 0.5088], ["H", "1a", 0.1104, 0.0678, 0.9865], ["H", "1a", 0.1321, -0.0119, 0.6944], ["H", "1a", 0.2542, 0.7736, 0.3999], ["H", "1a", 0.3481, 0.208, 0.8574], ["H", "1a", 0.4352, 0.4955, 0.2146], ["H", "1a", 0.4512, 0.2646, 0.2403], ["H", "1a", 0.4717, 0.7511, 0.6291], ["H", "1a", 0.4826, 0.9278, 0.7897], ["H", "1a", 0.4656, 0.7736, 0.2419], ["H", "1a", 0.5291, 0.529, 0.6467], ["H", "1a", 0.5196, 0.9407, 0.0323], ["H", "1a", 0.5315, 0.2951, 0.4818], ["H", "1a", 0.5947, 0.3893, 0.7734], ["H", "1a", 0.6002, 0.9476, 0.2741], ["H", "1a", 0.6048, 0.984, 0.5823], ["H", "1a", 0.6304, 0.5171, 0.0489], ["H", "1a", 0.631, 0.2381, 0.0248], ["H", "1a", 0.666, 0.7144, 0.4807], ["H", "1a", 0.6528, 0.1822, 0.8651], ["H", "1a", 0.7247, 0.7992, 0.2912], ["H", "1a", 0.8552, 0.0167, 0.9452], ["H", "1a", 0.9533, 0.7968, 0.6999], ["H", "1a", 0.9789, 0.372, 0.2165], ["H", "1a", 0.9918, 0.5168, 0.5908], ["O", "1a", 0.0448, 0.2229, 0.5457], ["O", "1a", 0.1214, 0.3598, 0.2119], ["O", "1a", 0.1302, 0.722, 0.3175], ["O", "1a", 0.1968, 0.4202, 0.4559], ["O", "1a", 0.2141, 0.2314, 0.8262], ["O", "1a", 0.3911, 0.1662, 0.5035], ["O", "1a", 0.4067, 0.9844, 0.5772], ["O", "1a", 0.5313, 0.6558, 0.4442], ["O", "1a", 0.5659, 0.1646, 0.9163], ["O", "1a", 0.5796, 0.3855, 0.4749], ["O", "1a", 0.7561, 0.972, 0.5874], ["O", "1a", 0.7681, 0.3782, 0.2075], ["O", "1a", 0.8315, 0.214, 0.7888], ["O", "1a", 0.8702, 0.621, 0.4085], ["N", "1a", 0.0517, 0.5199, 0.7955], ["N", "1a", 0.1205, 0.5208, 0.0244], ["N", "1a", 0.4796, 0.8103, 0.7398], ["N", "1a", 0.5388, 0.5887, 0.7597]], "relaxed_in": "r²SCAN+rVV10", "starting_structure": "a measured one from the Crystallography Open Database"}, "values": {"host_band_gap_eV": 4.14, "stable_charges": [1, 0, -1], "transition_levels": [{"charges": "+1/0", "above_valence_band_eV": 0.65, "below_conduction_band_eV": 3.49}, {"charges": "0/-1", "above_valence_band_eV": 2.74, "below_conduction_band_eV": 1.4}], "formation_energy_with_fermi_level_at_valence_band_top_eV": {"+1": 0.68, "0": 1.33, "-1": 4.07}, "formation_energy_with_fermi_level_in_mid_gap_eV": 1.33, "growth_for_these_energies": {"chemical_potentials_from_elements_at_0_K_eV": {"N": -0.54}, "in_equilibrium_with": ["the phases into which the crystal would decompose, in its place", "elemental C", "solid H₂O from the Materials Project", "solid (NH₄)₂CO₃·H₂O from OQMD", "solid NH₃·H₂O"]}, "opposite_growth": {"chemical_potentials_from_elements_at_0_K_eV": {"N": -0.46}, "in_equilibrium_with": ["the phases into which the crystal would decompose, in its place", "elemental C", "solid H₂O from the Materials Project", "solid (NH₄)₂CO₃·H₂O from OQMD", "solid (NH₄)₄(CO₃)(HCO₃)₂·H₂O from the Materials Project"], "adds_to_formation_energy_eV": 0.08}, "unpaired_electrons": {"+1": 0, "0": 1, "-1": 0}, "capture_of_a_carrier": {"charge_before": -1, "captures": "hole", "zero_phonon_line_eV": 2.74, "relaxation_energy_eV": 0.72, "mean_phonon_energy_meV": 127, "huang_rhys_factor": null, "classical_barrier_to_nonradiative_capture_eV": 1.41, "emission_peak_if_radiative_eV": 2.02, "emission_width_at_300_K_eV": 0.72}}, "ground_state": {"method": "r²SCAN+rVV10", "program": "our DFT code", "energy_above_hull_meV_per_atom": 149, "magnetic_order": "none"}, "notes_on_the_results": {"notes": ["Charges from +3 to −1 were calculated, in a supercell of 140 atoms whose images lie 10.5 Å apart. There, at one mean-value k-point, away from Γ, VASP relaxed ten defect structures with PBEsol, and then, with r²SCAN+rVV10, the best at each charge that the defect held. A relaxation stops, often at its first step in the second functional, once it is predicted to gain under 4 meV more in the first or 8 meV in the second, and that gain is counted. One that runs out of steps may have up to 50 meV left. The size correction (after Kumagai and Oba) uses a static permittivity of 3.9 to 4.3 by axis. Of the four sites that N has, only three were calculated.", "Aligned by the mean electrostatic potential, HSE06's valence-band top lies 0.41 eV below r²SCAN+rVV10's, and its conduction-band bottom 0.41 eV above r²SCAN+rVV10's, whose gap is 3.33 eV with the supercell's settings. Unless it is said below, a deep level stays put while those edges move, so its depth changes by that edge's shift.", "At a charge of +1, one H atom nearby moves 1.6 Å towards the site, and then has 1 C at 1.08 Å, while 3 other H atoms move 0.8 to 1.3 Å, and 6 atoms have between them formed 2 H–O bonds of 0.98 to 1.03 Å and 1 C–C bond of 1.48 Å. At a charge of 0, with one unpaired electron and 80% of the atoms' spin on two C and one N, one H atom nearby moves 1.8 Å, into the empty site, and then has 1 C at 1.10 Å, while 2 other H atoms move 1.0 to 1.2 Å, and 3 atoms have between them formed 1 C–H bond of 1.10 Å and 1 C–C bond of 1.50 Å. At a charge of −1, one H atom nearby moves 1.8 Å, into the empty site, and then has 1 C at 1.10 Å, while one other H atom moves 1.3 Å, and 3 atoms have between them formed 1 C–H bond of 1.10 Å and 1 C–C bond of 1.51 Å.", "By these energies the crystal can't form from H₂, N₂ and O₂ at 1000 K and 1 bar (−0.71 eV for H, −1.03 eV for N and −1.10 eV for O), so, of the growths that its competing phases allow, the one that needs the least of those gases is taken, whether or not it is the best. These energies put the crystal 149 meV per atom above its competing phases of other formulas, so it is taken as level with them, which narrows the chemical potentials' range or fixes them.", "At a charge of −1 the defect can capture a hole from the valence-band top, which frees 2.74 eV. The atoms then move, by 2.6 amu^½ Å in mass-weighted distance, and give 0.72 eV to phonons, so the emission peaks at 2.02 eV. Of that relaxation, 0.29 eV is the correction for the cell's size, mostly for the ions' polarisation beyond it. The motion and its forces are only those within the cell. By the forces that set off that motion, the phonons' mean energy is 127 meV, and so the Huang–Rhys factor is 5.7. That makes the band 0.71 eV wide at half its height in the cold, and 0.72 eV at 300 K. The two states' parabolas cross 1.4 eV up, which is the classical barrier to capture without light. Any error in HSE06's gap passes into these energies. Stiff modes rule the phonons' mean energy, and far softer ones the atoms' motion, so that Huang–Rhys factor can't be trusted. The hole is taken from its band's edge, though by this method it first traps itself in this crystal, by 0.49 eV, which would lower the zero-phonon line by as much. In our tests in GaN, this method's emission peaks were 0.15 to 0.9 eV too low.", "It didn't settle on every site, so a lower one may have been missed.", "With the Fermi level less than 0.07 eV below the conduction-band bottom its energy is below zero, so it would form until it had pushed the Fermi level back. No growth is in equilibrium with so unstable a crystal. Its own atoms' chemical potentials are on average 0.15 eV higher than those that are used, and one element's may be many times that, which would shift the formation energies, but not the levels.", "Only the nearest neighbours are listed, so longer bonds may be left out. HSE06 often makes so wide a gap too narrow, by a few tenths of an eV or, in the widest, by over 2 eV, so levels may lie further from one edge or both than is given, and one just inside the true gap may be missed. The edges' error also passes into the formation energies of charged states, and of those with a shallow or localised carrier."]}, "run_times": {"this_property": ["Our DFT code, r²SCAN single point, 2 runs (70 atoms): 18 s (24 k-points) and 50 s (80 k-points) on 16 vCPUs (AMD EPYC).", "Our DFT code, r²SCAN single point with band energies, 2 runs (70 atoms, 24 k-points): 24 s (bands at 15 k-points) and 52 s (bands at 76 k-points) on 16 vCPUs (AMD EPYC).", "Our DFT code, HSE06 single point with band energies (70 atoms, 12 k-points, bands at 2 k-points): 5.4 min on 32 vCPUs (Intel Xeon).", "Our DFT code, r²SCAN single point with band energies (70 atoms, 36 k-points, bands at 4 k-points): 46 s on 16 vCPUs (Intel Xeon).", "Our DFT code, r²SCAN DFPT Γ-point phonons, permittivity and Born charges with their ground state (70 atoms, 24 k-points, further k-points of its own for the field's response): 13 min on 16 vCPUs (Intel Xeon).", "pydefect, finite-size charge corrections, 11 runs: 1 to 3 s each on 4 vCPUs, summing to 23 s.", "Its runs, timed or not, include those on the perfect crystal, and any on an element, but not those behind its hull of competing phases."]}}